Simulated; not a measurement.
{"formula": "OsOCl3", "space_group": "P4_2/mnm", "property": "electric field gradients and quadrupole couplings", "method": {"name": "r²SCAN+rVV10", "program": "dft", "known_error": "These runs use the DFT code's usual PAW data, as the ground state did."}, "notes": ["The gradients are for atoms at rest. Vzz is the tensor's principal value of largest size. A coupling is the size of eQVzz/h, for the isotope's tabulated quadrupole moment Q (Stone, IAEA, INDC(NDS)-0833, 2021). A site's number counts its element's sites in the structure's order.", "Spin–orbit coupling is left out, which can move the gradients at and beside Os. In our tests it moved some heavy elements' by next to nothing, and Bi's in Bi₂Se₃ by over half.", "We haven't compared a gradient at Os with measurement, so the known error doesn't cover it.", "The gradients are those of the magnetic state, whose order, uneven filling of the orbitals or slight distortion can give a site a gradient or an asymmetry that the structure's symmetry forbids. Where it makes a site's atoms differ, the largest is given. An NQR line leaves out the hyperfine field of that order, which would split it.", "The gradient at Os depends on how its open d shell is filled, which spin–orbit coupling, left out here, can change. In our tests on four salts of Fe with nearly degenerate d orbitals, the splittings were mostly 1.6 to 3 times too large.", "The remaining notes are on the crystal's structure and ground state.", "Without a U, the gap in r²SCAN+rVV10 of a compound with moments on an open d shell can be several times too narrow.", "The magnetic orders were compared without spin–orbit coupling, which is strong on Os, and can change which is lowest.", "r²SCAN+rVV10 can choose the wrong magnetic order, or give one to a crystal that really has none."], "caution": "The crystal's structure or ground state is in some doubt; see the notes after the results.", "structure": {"cell": {"a": 10.562, "c": 3.703}, "sites": [["Os", "4f", 0.1225, 0.1225, 0], ["O", "4g", 0.3812, 0.6188, 0], ["Cl", "4g", 0.1084, 0.8916, 0], ["Cl", "8i", 0.1099, 0.3355, 0]], "relaxed_in": "r²SCAN+rVV10", "starting_structure": "a guess, made by putting other elements into another crystal's structure, and relaxing or resizing it with learned potentials"}, "values": {"sites": {"Os": {"Vzz_1e21_V_per_m2": -46.9, "asymmetry": 0.01, "Vzz_axis": "along c (towards a neighbouring O)", "isotope": "189Os", "quadrupole_coupling_size_MHz": 976, "highest_NQR_line_MHz": 488}, "O": {"Vzz_1e21_V_per_m2": 4.52, "asymmetry": 0.13, "isotope": "17O", "quadrupole_coupling_size_MHz": 2.8, "highest_NQR_line_MHz": 0.837}, "Cl1": {"Vzz_1e21_V_per_m2": -19.9, "asymmetry": 0.32, "isotope": "35Cl", "quadrupole_coupling_size_MHz": 39.3, "highest_NQR_line_MHz": 20.0}, "Cl2": {"Vzz_1e21_V_per_m2": 22.2, "asymmetry": 0.6, "isotope": "35Cl", "quadrupole_coupling_size_MHz": 43.8, "highest_NQR_line_MHz": 23.2}}}, "ground_state": {"method": "r²SCAN+rVV10", "program": "dft", "energy_above_hull_meV_per_atom": 0, "magnetic_order": "antiferromagnetic"}, "notes_on_the_results": {"notes": ["By Löwdin's projections in the DFT code, Os's d orbitals hold 6.07 electrons, and dxy + dx²−y² − (dxz + dyz)/2 − dz² is +0.17, with z along the axis of Vzz. These counts move charge from anions to cations, so they compare only between sites with like neighbours, and to about 0.03 electron. A positive imbalance makes Vzz more positive, but uneven p orbitals, which aren't counted, often outweigh it.", "The remaining notes are on the crystal's structure and ground state.", "In its magnetic order, a distortion shifts atoms by up to 0.03 Å, which is averaged out in the structure that is given.", "The ground state's band edges weren't searched for again with spin–orbit coupling, so its gap with that may be too wide."]}, "run_times": {"this_property": ["r²SCAN+rVV10 single point with electric field gradients (40 atoms, 54 k-points, spin-polarised): 1.9 min on 4 vCPUs (Intel Xeon).", "r²SCAN+rVV10 single point (40 atoms, 54 k-points, spin-polarised): 2.0 min on 16 vCPUs (Intel Xeon).", "Together these used 40 vCPU-minutes."]}}